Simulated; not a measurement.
{"formula": "KSb2", "space_group": "C2/m", "property": "band gap", "method": {"name": "HSE06, without phonons or spin–orbit coupling, but for the values that name the coupling", "program": "dft"}, "notes": ["HSE06's band edges were sought on its k-mesh, at points where the ground state's bands lie at or near their edges, and where its own levels pointed to a narrower gap. So a place that symmetry doesn't fix is usually taken from those bands, and is only rough.", "The change that spin–orbit coupling makes to the gap is from HSE06 made self-consistent with it.", "Coordinates of k are in the reciprocal axes of the conventional cell."], "caution": "The crystal's structure or ground state is in some doubt; see the notes after the results.", "structure": {"cell": {"a": 14.058, "b": 4.257, "c": 7.056, "beta": 95}, "sites": [["K", "4i", 0.1325, 0, 0.1277], ["Sb", "4i", 0.1864, 0, 0.6307], ["Sb", "4i", 0.4471, 0, 0.3163]], "relaxed_in": "r²SCAN+rVV10", "starting_structure": "a calculated one from the Materials Project"}, "values": {"band_gap_eV": 0.7, "gap_type": "indirect", "valence_top_at": "near k = (0.44, 0.11, 0.4)", "conduction_bottom_at": "zone-boundary point k = (1, 0, 0)", "least_direct_gap_eV": 1.05, "least_direct_gap_at": "near k = (0, 0, 0.3)", "band_gap_with_spin_orbit_eV": 0.65, "least_direct_gap_with_spin_orbit_eV": 1.0}, "ground_state": {"method": "r²SCAN+rVV10", "program": "dft", "energy_above_hull_meV_per_atom": 0, "band_gap_eV": 0.48, "band_gap_with_spin_orbit_eV": 0.44, "magnetic_order": "none"}, "notes_on_the_results": {"notes": ["The remaining notes are on the crystal's structure and ground state.", "Only estimates put some other structures of this formula higher, so one may still be lower. They rest partly on a stored DFT result in the DFT code's r²SCAN, shifted by a fit to the scale of the DFT code's r²SCAN+rVV10, and partly on a structure that a learned potential relaxed, and DFT didn't."], "on_the_method": {"known_error": "In our tests on 27 semiconductors to which it gave under 1 eV, HSE06 missed the measured gap by 0.2 eV on average."}}, "run_times": {"this_property": ["HSE06 single point with band energies, 2 runs (6 atoms): 10 s (16 k-points, bands at 2 k-points) and 29 s (80 k-points, bands at 8 k-points) on 16 vCPUs (AMD EPYC).", "HSE06+SOC single point with band energies (6 atoms, 16 k-points, bands at 2 k-points): 52 s on 16 vCPUs (AMD EPYC).", "Together these used 24 vCPU-minutes."]}}